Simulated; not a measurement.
{"formula": "V4Mn2Ga3C3", "space_group": "C2/c", "property": "Bader charges", "method": {"name": "r²SCAN, with Bader's analysis of the density", "program": "our DFT code", "known_error": "In our tests on over 100 crystals, our DFT code's and VASP's mean charges of an element differed by 0.01 e in the median, and by about 0.3 e at most, in perchlorates, where our DFT code's match a calculation with all the electrons."}, "notes": ["A Bader charge is not an oxidation state: in a salt it's usually smaller, and in an alloy it also counts how the atoms share the space.", "Our own script averages the atoms' charges, and gives any maximum of the density on a bond between two like atoms of a non-metal or metalloid to those atoms.", "Electrons between the atoms, as in an electride, count as an atom's unless the density has a maximum there.", "The remaining notes are on the crystal's structure and ground state.", "r²SCAN can give a metal moments that are too large, or that the real one lacks, and can choose the wrong order."], "structure": {"cell": {"a": 8.746, "b": 5.035, "c": 13.134, "beta": 103.03}, "sites": [["V", "8f", 0.1118, 0.0873, 0.085], ["V", "8f", 0.2231, 0.082, 0.4149], ["Mn", "8f", 0.0512, 0.4179, 0.9093], ["Ga", "4e", 0, 0.9227, 0.25], ["Ga", "8f", 0.1686, 0.4158, 0.2505], ["C", "4c", 0.25, 0.25, 0], ["C", "8f", 0.0842, 0.2476, 0.5001]], "relaxed_in": "r²SCAN", "starting_structure": "a calculated one from the Open Quantum Materials Database"}, "values": {"mean_charges_e": {"V": 1.25, "Mn": 0.76, "Ga": -0.51, "C": -1.67}, "mean_basin_volumes_Å3": {"V": 9.3, "Mn": 10.4, "Ga": 17.3, "C": 10.3}}, "ground_state": {"method": "r²SCAN", "program": "our DFT code", "energy_above_hull_meV_per_atom": 46, "magnetic_order": "ferromagnetic"}, "run_times": {"this_property": ["Our DFT code, r²SCAN single point with Bader charges (24 atoms, 300 k-points, spin-polarised): 58 s on 16 vCPUs (AMD EPYC)."]}}